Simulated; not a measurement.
{"formula": "Rb2LiFeF6", "space_group": "Fm-3m", "property": "Bader charges", "method": {"name": "r²SCAN+U (U = 2.5 eV on Fe), with Bader's analysis of the density", "program": "our DFT code", "known_error": "In our tests on over 100 crystals, our DFT code's and VASP's mean charges of an element differed by 0.01 e in the median, and by about 0.3 e at most, in perchlorates, where our DFT code's match a calculation with all the electrons."}, "notes": ["A Bader charge is not an oxidation state: in a salt it's usually smaller, and in an alloy it also counts how the atoms share the space.", "Our own script averages the atoms' charges, and gives any maximum of the density on a bond between two like atoms of a non-metal or metalloid to those atoms.", "The remaining notes are on the crystal's structure and ground state.", "In our tests on five chlorides and bromides, the gap in r²SCAN with a U was up to 1.5 eV too narrow. We have tested no fluoride, whose gap may be several eV too narrow.", "r²SCAN+U can choose the wrong magnetic order, or give one to a crystal that really has none."], "values": {"mean_charges_e": {"Rb": 0.9, "Li": 0.93, "Fe": 2.12, "F": -0.81}, "mean_basin_volumes_Å3": {"Rb": 21.6, "Li": 3.4, "Fe": 7.2, "F": 14.0}}, "structure": {"cell": {"a": 8.202}, "sites": [["Rb", "8c", 0.25, 0.25, 0.25], ["Li", "4a", 0, 0, 0], ["Fe", "4b", 0.5, 0.5, 0.5], ["F", "24e", 0.2614, 0, 0]], "relaxed_in": "r²SCAN+U (U = 2.5 eV on Fe)", "starting_structure": "a calculated one from the Materials Cloud three-dimensional crystals database, as copied in the data set Massive Atomic Diversity"}, "ground_state": {"method": "r²SCAN+U", "program": "our DFT code", "energy_above_hull_meV_per_atom": 0, "magnetic_order": "antiferromagnetic"}, "run_times": {"this_property": ["Our DFT code, r²SCAN+U single point with Bader charges (20 atoms, 216 k-points, spin-polarised): 31 s on 16 vCPUs (AMD EPYC)."]}}